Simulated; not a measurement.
{"film": "amorphous In–Zn oxide (In:Zn = 1:1)", "defect": "an oxygen vacancy", "method": "Plane-wave PAW DFT in VASP 6.6.1, with the potentials In_d, Ga_d_GW, Zn, O and H, at 450 eV, in a periodic amorphous cell of about 72 metal atoms, made self-consistent at the one k-point (¼, ¼, ¼). Each run begins with a rough one in PBEsol, which in a charged cell gives a BRMIX warning, as it starts from neutral atoms. Every run is a single point at a structure that r²SCAN relaxed in our DFT code, in a cell that a learned potential had quenched. A defect's structure is a minimum from a search about one site. It needn't be the lowest there, nor its charge the stable one. The cell has one defect for about 100 O, and a uniform background cancels any charge. Its O are matched to the perfect film's by the least movement, which also names any vacant site, and a distance from the defect is from the nearest of that site and its H. r²SCAN and LAK are meta-GGAs, and HSE06 is a screened hybrid. A shift is a core electron's binding energy, as XPS sees it, less its element's mean in the perfect cell. An initial-state shift has no hole, and is that of the depth of r²SCAN's 1s level, for the metals too. A shift with the hole comes from the cost in total energy of taking an electron from one atom's O 1s, In 3d, Ga 2p or Zn 2p shell and out of the cell, while the valence electrons relax, without spin, and the atoms and the other core electrons are held. That cost less the 1s level's depth is set against its mean over eight O, or two atoms of that metal, drawn at random from the perfect cell, and the difference is added to the initial-state shift. A defect's cell is aligned with the perfect one on the levels of the half of the atoms that lie furthest from the defect. The atoms described are any hydroxyl's O, the nearest metal to any H on metal and, where electrons are trapped, the nearby metal or pair of metals whose spheres gain most s electrons in r²SCAN. Beside an H, those must also match the metals that hold the electrons in our DFT code. If that leaves no O or no metal, the most changed one is added, which is that within 4 Å whose 1s level the defect moves most, up or down. In, Ga and Zn count as bonded to O within 2.65, 2.35 and 2.5 Å, and to H within 2.45, 2.2 and 2.25, and H to O within 1.3.", "film's_making": "The film is modelled by 7 cubic, periodic and stoichiometric cells of 162 atoms, with no surface and no hydrogen of their own. A learned potential cooled each from a melt, at 10 K/ps from 1,900 to 700 K, at no pressure. 5 more of this film's cells were dropped for beginning to crystallise. r²SCAN relaxed the cells to zero pressure, though a cube keeps a shear stress of about 1 GPa, and aged them: it put a vacancy (neutral, and +2) or a proton at each O, or a hydride beside each metal atom, relaxed, undid that and relaxed again, and kept any form that was over 0.04 eV lower with no O–O or metal–metal bond. A wider search can still find lower ones. A sputtered or ALD film isn't made so, and its structure may differ.", "known_errors": "An initial-state shift can have the wrong sign beside a defect: in our first 450 or so defects, r²SCAN's hole added 0.4 to 1.0 eV at a hydroxyl, and took 0.3 to 1.0 eV from a metal with trapped electrons, 0.2 ± 0.1 from a hydride's metal and 0.1 ± 0.2 from an O beside a vacancy. Beside a charged defect that was alone, with no free carriers, the shifts would be roughly 0.2 eV higher for each positive charge and lower for each negative one, which can be 100% of them, and that isn't added. The few drawn atoms leave the zero of the shifts with a hole unsure by about 0.04 eV, or 8% of a shift of 0.5 eV. In five defects' cells, a cutoff of 600 eV or four k-points moved r²SCAN's shifts by at most 0.01 eV, or 2% of their mean size. Between gases, such shifts were within about 5% of those of PySCF with all electrons, though each metal had only two or three gases. No larger cell was tried, and no second code has repeated a film.", "lab_check": "Against hydroxyls' measured O 1s shifts in eight crystalline hydroxides and oxyhydroxides, r²SCAN's were 14% (0.16 eV) off on average, mostly too small, which passes our bar of 25%. LAK's and HSE06's were 12% off. In amorphous InGaZnO₄, ZnGa₂O₄ and ZnAl₂O₄, seven separations of O 1s from a metal's line, less the same in that metal's own oxide, were 92% (0.23 eV) off in r²SCAN, which misses that bar, though the sources themselves scatter by 0.1 to 0.3 eV. The shifts of metal–metal bonds in GaSe and InSe had the right sign and were 33% too small, but are too few for a test. No shift at a vacancy or a hydride was checked.", "series": "XPS shifts: oxygen vacancies in amorphous In–Zn oxide (In:Zn = 1:1)", "cell": {"name": "cell 7, site 131", "atoms_with_no_defect": "In36 Zn36 O90", "side_Å": 12.81, "film's_density_g/cm³": 6.32}, "charge": "+2", "metals_about_the_vacant_site_in_the_perfect_film": "In3Zn", "atoms_within_4_Å_of_the_defect_or_described_below,_by_their_numbers_in_this_cell,_xyz_in_Å": "the vacant site: 0.00 0.00 0.00; Zn 40: -1.26 1.17 -0.36; O 109: 1.90 0.21 0.60; O 100: 0.09 0.56 -2.07; In 5: 0.62 -0.65 2.29; O 114: 0.43 -2.36 -0.81; O 145: -2.36 -0.22 -1.08; In 28: -0.80 -1.42 -2.11; In 24: 2.13 0.66 -1.48; O 153: -0.65 2.89 0.29; Zn 57: 2.41 -1.75 0.27; O 121: -2.59 0.86 1.32; O 117: -1.35 -1.82 2.25; O 126: 1.29 -2.55 1.73; In 25: -0.55 -3.21 0.78; In 10: -3.14 -1.18 0.83; O 135: 2.78 -1.41 -1.67; O 157: -0.39 0.76 3.44; O 134: 2.03 2.71 -1.31; In 3: 1.47 3.34 0.51; O 113: -2.42 -2.89 -0.15; O 86: 2.01 2.59 2.28", "about_this_form": ["The film doesn't go back once this defect is undone, so its changes include a lasting rearrangement."], "atoms": [{"line": "O 1s of atom 114", "is": "the most changed O within 4 Å", "neighbours_(and_how_many_O_each_metal_has)": "In at 2.02 Å (5 O), In at 2.05 Å (5 O), Zn at 2.09 Å (5 O), Zn at 2.33 Å (5 O)", "from_the_defect_Å": 2.54, "in_the_perfect_film": "Zn at 1.95 Å (4 O), Zn at 1.98 Å (4 O), In at 2.17 Å (5 O), In at 2.21 Å (6 O)", "moved_from_there_Å": 0.93, "initial-state_shift_in_r²SCAN_eV": -0.54, "of_which_the_change_from_the_perfect_film_eV": -0.63, "shift_with_the_hole_eV": {"r²SCAN": -0.49, "LAK": -0.51, "HSE06": -0.49}}, {"line": "Zn 2p of atom 40", "is": "the most changed metal within 4 Å", "neighbours": "O at 1.91, 1.94, 2.16 and 2.26 Å; nearest metal Zn at 2.87 Å", "from_the_defect_Å": 1.75, "in_the_perfect_film": "O at 1.93, 1.93, 1.95 and 2.00 Å; nearest metal Zn at 2.86 Å", "moved_from_there_Å": 0.56, "initial-state_shift_in_r²SCAN_eV": 1.22, "of_which_the_change_from_the_perfect_film_eV": 1.02, "shift_with_the_hole_eV": {"r²SCAN": 1.08, "LAK": 1.15, "HSE06": 1.17}}], "other_atoms_within_4_Å": {"columns": "the atom (and its neighbours), its distance from the defect in Å, its initial-state shift in r²SCAN, and the change in that from the perfect film, in eV", "rows": ["O 109 (In3Zn) 2.00 0.10 0.31", "O 100 (In3Zn, was In4) 2.15 0.20 -0.18", "In 5 (5 O, was 6 O) 2.46 0.44 0.33", "O 145 (In2Zn2) 2.60 0.03 0.35", "In 28 (5 O, was 6 O) 2.66 -0.32 -0.30", "In 24 (5 O, was 6 O) 2.68 0.13 0.00", "O 153 (InZn3) 2.98 1.04 0.29", "Zn 57 (5 O, was 4 O) 2.99 -0.08 -0.29", "O 121 (In3Zn) 3.03 0.16 -0.09", "O 117 (In4, was In3) 3.20 0.24 0.48", "O 126 (In2Zn2) 3.34 -0.24 -0.43", "In 25 (5 O) 3.34 -0.54 -0.41", "In 10 (6 O) 3.45 0.25 0.12", "O 135 (In2Zn2) 3.53 0.17 -0.17", "O 157 (In3Zn) 3.55 0.45 0.12", "O 134 (In3) 3.63 -0.33 -0.22", "In 3 (4 O) 3.68 -0.20 -0.20", "O 113 (In3, was In4) 3.77 -0.16 -0.41", "O 86 (In2Zn, was In3Zn) 3.99 -0.26 -0.47"]}, "initial-state_shifts_in_r²SCAN_of_the_cell's_89_O": {"mean_change_from_the_perfect_film_of_the_13_within_4_Å_eV": -0.08, "greatest_eV": {"here": 1.04, "at_the_same_sites_in_the_perfect_film": 0.75}, "number_over_+0.8_eV": {"here": 1, "at_the_same_sites_in_the_perfect_film": 0}}, "rough_addition_to_the_shifts_beside_the_defect_if_it_were_alone,_with_no_background_or_free_carriers,_as_a_point_charge_in_the_film's_calculated_static_permittivity_eV": 0.36, "mean_seconds_for_one_hole_on_16_vCPUs,_with_the_last_two_starting_from_r²SCAN's_orbitals": {"the start in PBEsol": 218, "r²SCAN": 464, "LAK": 572, "HSE06": 2152}, "run_times": ["r²SCAN ground state, with core levels and field gradients, in VASP, 2 runs (161 to 162 atoms): 746 to 1,091 s each on 16 vCPUs (AMD EPYC, Intel Xeon).", "single points with a core hole in r²SCAN, then LAK, then HSE06, in VASP, 2 runs (161 atoms): 3,082 to 3,734 s each on 16 vCPUs (AMD EPYC).", "LAK ground state, with core levels and field gradients, in VASP (161 atoms): 672 s on 16 vCPUs (Intel Xeon).", "HSE06 ground state, with core levels and field gradients, in VASP (161 atoms): 2,635 s on 16 vCPUs (AMD EPYC)."]}